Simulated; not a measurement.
{"formula": "BaHgSe2", "space_group": "Pmc2_1", "property": "band gap", "method": {"name": "HSE06, without phonons or spin–orbit coupling, but for the values that name the coupling", "program": "dft", "known_error": "In our tests on 150 semiconductors to which it gave 1 to 4 eV, HSE06 missed the measured gap by 0.3 eV on average, and was up to about 1 eV too narrow in ionic ones."}, "notes": ["HSE06's band edges were sought on its k-mesh, at points where the ground state's bands lie at or near their edges, and where its own levels pointed to a narrower gap. So a place that symmetry doesn't fix is usually taken from those bands, and is only rough.", "The change that spin–orbit coupling makes to the gap is from HSE06 made self-consistent with it.", "In our tests on 16 gaps under 4 eV, HSE06 with the coupling was 0.2 eV narrower than measured on average, and it can be 1 eV narrower in an ionic crystal.", "Coordinates of k are in the reciprocal axes of the conventional cell."], "values": {"band_gap_eV": 1.56, "gap_type": "indirect", "valence_top_at": "near k = (0.05, 0, 0)", "conduction_bottom_at": "zone-boundary point k = (0, 0.5, 0)", "least_direct_gap_eV": 1.62, "least_direct_gap_at": "zone-boundary point k = (0, 0.5, 0)", "band_gap_with_spin_orbit_eV": 1.47, "least_direct_gap_with_spin_orbit_eV": 1.53}, "measured": ["Measured: band gap 1.56 eV (optical diffuse reflectance spectroscopy)."], "structure": {"cell": {"a": 4.374, "b": 14.906, "c": 7.608}, "sites": [["Ba", "2a", 0, 0.1012, 0], ["Ba", "2a", 0, 0.3916, 0.3201], ["Hg", "2b", 0.5, 0.1433, 0.5066], ["Hg", "2b", 0.5, 0.3515, 0.8395], ["Se", "2a", 0, 0.2263, 0.621], ["Se", "2b", 0.5, 0.0164, 0.2755], ["Se", "2b", 0.5, 0.2603, 0.1116], ["Se", "2b", 0.5, 0.4701, 0.6113]], "relaxed_in": "r²SCAN+rVV10", "starting_structure": "a measured one from the Crystallography Open Database"}, "ground_state": {"method": "r²SCAN+rVV10", "program": "dft", "energy_above_hull_meV_per_atom": 0, "band_gap_eV": 1.16, "band_gap_with_spin_orbit_eV": 1.08, "magnetic_order": "none"}, "notes_on_the_results": {"notes": ["At their nearest, the two edges' k-points lie 0.22 Å⁻¹ apart."]}, "run_times": {"this_property": ["HSE06 single point with band energies (16 atoms, 30 k-points, bands at 6 k-points): 46 s on 32 vCPUs (AMD EPYC).", "HSE06 single point with band energies (16 atoms, 8 k-points, bands at 2 k-points): 49 s on 16 vCPUs (AMD EPYC).", "HSE06+SOC single point with band energies (16 atoms, 8 k-points, bands at 2 k-points): 3.8 min on 32 vCPUs (AMD EPYC).", "Together these used 2.6 vCPU-hours."]}}